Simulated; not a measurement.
{"formula": "ZrPdZn2", "space_group": "Pmmn", "property": "plasma frequency and Fermi velocity", "method": {"name": "r²SCAN", "program": "The DFT code and BoltzTraP2 26.3.1", "known_error": "In our tests on 28 metals, its plasma frequencies missed the measured ones by 13% in the median and were mostly too high, most of all in the magnets Fe and FeSn, at 1.7 and 2.6 times the measured."}, "notes": ["BoltzTraP2 interpolated the bands from 270 irreducible k-points. The sums over the Fermi surface are at 300 K, without spin–orbit coupling. The plasma frequency is Drude's, unscreened. All electrons are taken to have one mean free path λ, which isn't calculated. Correlations that make electrons heavier are left out."], "values": {"plasma_frequency_eV": 3.45, "rms_fermi_velocity_1e5_m_per_s": 5.17, "resistivity_times_mean_free_path_1e-16_ohm_m2": 22.3, "lowest_plasma_frequency_eV": 2.8, "highest_plasma_frequency_eV": 3.96, "resistivity_times_mean_free_path_along_best_axis_1e-16_ohm_m2": 18.0, "resistivity_times_mean_free_path_along_worst_axis_1e-16_ohm_m2": 30.0}, "structure": {"origin_choice": 2, "cell": {"a": 4.527, "b": 6.186, "c": 4.542}, "sites": [["Zr", "2a", 0.25, 0.25, 0.1716], ["Pd", "2b", 0.25, 0.75, 0.1942], ["Zn", "4e", 0.25, 0.5088, 0.6758]], "relaxed_in": "r²SCAN", "starting_structure": "a calculated one from the Alexandria database"}, "ground_state": {"method": "r²SCAN", "program": "dft", "energy_above_hull_meV_per_atom": 40, "magnetic_order": "none"}, "notes_on_the_results": {"notes": ["The plasma frequency is 3.96 eV along b, 3.48 along a and 2.80 along c, with a root mean square of 3.45. On their own k-mesh, these sums have 0.27 states per eV and atom at the Fermi level.", "The resistivity times λ is 18.0 × 10⁻¹⁶ Ω m² along b, 22.0 along a and 30.0 along c, with a harmonic mean of 22.3."]}, "run_times": {"this_property": ["r²SCAN single point with band energies (8 atoms, 350 k-points, bands at 116 k-points): 13 s on 4 vCPUs (AMD EPYC).", "r²SCAN single point with band energies, 2 runs (8 atoms, 350 k-points): 6 s (bands at 270 k-points) and 26 s (bands at 320 k-points) on 16 vCPUs.", "BoltzTraP2, band interpolation and Boltzmann transport, 2 runs (8 atoms, 4 bands): 3 s (116 irreducible k-points) and 5 s (270 irreducible k-points) on 4 vCPUs (Intel Xeon).", "Together these used 9.9 vCPU-minutes."]}}